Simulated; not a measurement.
{"formula": "CsSr4(BO3)3", "space_group": "Ama2", "property": "refractive index and optical absorption", "method": {"name": "r²SCAN by independent particles, moved to HSE06's gap, without excitons, local fields, phonons or spin–orbit coupling", "program": "dft", "known_error": "In our tests on 54 crystals with direct gaps over 1.2 eV, it missed the refractive index measured below the gap by 3% on average, while Abbe numbers were about a quarter too high, and absorption near the edge was often only half the measured."}, "notes": ["The onsets share the error of HSE06's gap. In our tests on 19 crystals other than halides to which it gave over 6 eV, HSE06 missed the measured gap, mostly an edge of absorption, by 0.65 eV on average, and was usually too narrow.", "The remaining notes are on the crystal's structure and ground state.", "The gap in r²SCAN is typically 20 to 30% too narrow, by our tests."], "values": {"refractive_index_at_long_wavelengths": 1.73, "electronic_permittivity": 2.99, "refractive_index_at_589_nm": 1.75, "refractive_index_at_589_nm_by_polarisation": {"along a": 1.75, "along b": 1.74, "along c": 1.76}, "birefringence_at_long_wavelengths": 0.021, "birefringence_at_589_nm": 0.022, "abbe_number": 61, "onset_of_direct_absorption_at_1_per_μm_eV": 6.91, "onset_above_band_gap_eV": 0.57, "onset_of_direct_absorption_at_10_per_μm_eV": 7.37, "direct_absorption_at_589_nm_per_μm": 0, "efficiency_of_an_ideal_solar_cell_0.5_μm_thick_by_direct_absorption_percent": 0.0}, "structure": {"cell": {"a": 11.066, "b": 12.274, "c": 6.943}, "sites": [["Cs", "4b", 0.25, 0.0831, 0.0045], ["Sr", "4a", 0, 0, 0.4838], ["Sr", "4b", 0.25, 0.3513, 0.2608], ["Sr", "8c", 0.03, 0.2863, 0.6309], ["B", "4a", 0, 0, 0.9165], ["B", "4b", 0.25, 0.1254, 0.4512], ["B", "4b", 0.25, 0.3305, 0.8433], ["O", "4a", 0, 0, 0.1145], ["O", "4b", 0.25, 0.0383, 0.5727], ["O", "4b", 0.25, 0.3464, 0.6479], ["O", "8c", 0.0264, 0.4046, 0.3169], ["O", "8c", 0.1414, 0.1704, 0.382], ["O", "8c", 0.1414, 0.3167, 0.9432]], "relaxed_in": "r²SCAN", "starting_structure": "a guess, made by putting other elements into another crystal's structure, and relaxing or resizing it with learned potentials"}, "ground_state": {"method": "r²SCAN", "program": "dft", "energy_above_hull_meV_per_atom": 0, "magnetic_order": "none"}, "notes_on_the_results": {"notes": ["Every transition is moved up by 1.00 eV, which makes the least direct gap 6.34 eV, as in HSE06. That is also its band gap.", "The transition across r²SCAN's least direct gap, at Γ, is weak: its Kane energy 2|p|²/m is 0.08 eV, as a mean over polarisations (0.23 along a, 0.00 along b and 0.00 along c). The first transition at that point whose mean Kane energy is 1 eV or more lies 1.02 eV higher.", "Direct absorption that is under 1 per μm, but can still matter in a thick piece, begins at the least direct gap of 6.34 eV.", "Some polarisation reaches 1 per μm at 6.71 eV, and at 6.99 eV all of them do, a spread of 0.27 eV. By axis, it is first reached at 6.71 eV along a, 6.86 eV along b and 6.99 eV along c.", "Up to 13 eV, the mean ε₂, smoothed by 0.1 eV, has a peak of 4.1 at 9.9 eV."]}, "run_times": {"this_property": ["HSE06 single point with band energies (34 atoms, 18 k-points, bands at 6 k-points): 58 s on 16 vCPUs (Intel Xeon).", "r²SCAN single point with independent-particle optics (34 atoms, 48 k-points, 253 bands, k·p interpolation between the k-points): 5.1 min on 4 vCPUs (Intel Xeon).", "r²SCAN single point with independent-particle optics (34 atoms, 48 k-points, 1 k-point for the optics, 104 empty bands): 96 s on 4 vCPUs (Intel Xeon).", "Together these used 42 vCPU-minutes."]}}